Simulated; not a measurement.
{"material": "NiSn with Cu on 2 of 10 Ni sites and Al on 2 of 10 Sn sites", "family": "alloyed compounds of solder joints and wire bonds", "design": {"compound": "NiSn", "pad_additive": "Cu", "pad_percent": 20, "solder_additive": "Al", "solder_percent": 20}, "formula": "Ni4CuSn4Al", "started_from": "a structure of the plain compound from a list of calculated crystals, which a learned potential may have relaxed", "space_group_of_that_start": "P6_3/mmc", "method": "r²SCAN, at 0 K, with the cell and atoms relaxed and without spin–orbit coupling", "check_against_measurements": {"summary": "For plain compounds the change of volume passed its check against diffraction, where differences between two missed by 1.6 percentage points (root mean square, 106 crystals), or 2.1 for those of Fe and Co (19). So did an additive's effect on it in alloys without Fe or Co, missing by 0.8 in 10 series. The heat was compared with calorimetry on 52 crystals, and on 11 additions, whose effects it missed by 3.7 kJ for each mole of atoms, against a bar of 2.5, and the energy above rivals is unchecked.", "properties": {"change of volume": {"bar": "missed, with an error in an additive's effect of 1.01 percentage points in alloys with Fe or Co, the only ones that missed, against a bar of 1 and 1.7 for predicting no change", "least_change_taken_as_resolved": "2.2 percentage points"}, "heat of reaction": {"bar": "missed, with an error in a change of 11 kJ for each mole of atoms, against a bar of 8 and 27 for predicting no change", "least_change_taken_as_resolved": "11.1 kJ/mol of atoms"}}}, "warnings": "The compound is in the lowest of the ordered structures that were tried, which isn't always the one that is known, and it may form only when hot or under pressure. Most measured compounds of Cu, Ni, Fe and Co give out more heat than is calculated, so a positive heat needn't mean that one doesn't form. The rivals are the elements and a list of binary compounds, calculated in the same way, with no solid solutions or ternary compounds. Phonons aren't tested.", "volume_change_on_forming_from_the_solid_elements_percent": -7.25, "heat_of_formation_kJ_per_mole_of_atoms": -21.34, "energy_above_its_rivals_kJ_per_mole_of_atoms": 8.51, "rivals_lowest_mixture_by_shares_of_the_atoms": {"CuSn": 0.2, "NiAl": 0.2, "NiSn": 0.6}, "largest_move_of_an_atom_on_relaxing_angstrom": 0.21, "largest_strain_of_the_cells_shape_percent": 0.7, "passes_the_test_of_stability": false, "test_of_stability": "On relaxing, no atom moves by over 0.6 Å and the cell's shape strains by at most 12%. The crystal also lies at most 5 kJ for each mole of atoms above its rivals, or, if the compound without additives already lies above its own rivals, at most 5 kJ more than that.", "volume_cubic_angstrom_per_atom": 16.664, "density_g_per_cm3": 7.973, "structure_before_relaxing": {"cell_angstrom": [[6.3442, 0.0, 0.0], [0.0, 6.8077, 0.0], [-0.2567, -3.4038, 7.7132]], "symbols": ["Cu", "Ni", "Al", "Sn", "Cu", "Ni", "Sn", "Al", "Ni", "Ni", "Sn", "Sn", "Ni", "Ni", "Sn", "Sn", "Ni", "Ni", "Sn", "Sn"], "fractional_positions": [[0.6, 0.3, 0.6], [0.3, 0.4, 0.8], [0.25, 0.08333, 0.5], [0.95, 0.51667, 0.7], [0.4, 0.7, 0.4], [0.1, 0.8, 0.6], [0.05, 0.48333, 0.3], [0.75, 0.91667, 0.5], [0.2, 0.1, 0.2], [0.9, 0.2, 0.4], [0.85, 0.88333, 0.1], [0.55, 0.31667, 0.3], [0.8, 0.9, 0.8], [0.5, 0.0, 0.0], [0.45, 0.68333, 0.7], [0.15, 0.11667, 0.9], [0.0, 0.5, 0.0], [0.7, 0.6, 0.2], [0.65, 0.28333, 0.9], [0.35, 0.71667, 0.1]]}, "structure_after_relaxing": {"cell_angstrom": [[6.3743, -0.0193, 0.013], [-0.0208, 6.7659, -0.0158], [-0.2318, -3.4, 7.7353]], "symbols": ["Cu", "Ni", "Al", "Sn", "Cu", "Ni", "Sn", "Al", "Ni", "Ni", "Sn", "Sn", "Ni", "Ni", "Sn", "Sn", "Ni", "Ni", "Sn", "Sn"], "fractional_positions": [[0.58821, 0.26805, 0.58862], [0.30421, 0.39305, 0.79457], [0.21888, 0.0916, 0.50387], [0.95791, 0.51117, 0.69743], [0.41179, 0.73195, 0.41138], [0.10393, 0.80749, 0.59702], [0.04209, 0.48883, 0.30257], [0.78112, 0.9084, 0.49613], [0.19762, 0.10613, 0.20739], [0.89607, 0.19251, 0.40298], [0.84955, 0.88508, 0.10155], [0.54741, 0.31449, 0.29752], [0.80238, 0.89387, 0.79261], [0.5, 0.0, 0.0], [0.45259, 0.68551, 0.70248], [0.15045, 0.11492, 0.89845], [0.0, 0.5, 0.0], [0.69579, 0.60695, 0.20543], [0.65394, 0.28021, 0.90058], [0.34606, 0.71979, 0.09942]]}, "additives_sites": "One ordered arrangement, the lowest that the learned potential PET-MAD found on relaxing candidates. It also gave the starting volume.", "run_times": ["search of arrangements with the learned potential PET-MAD (20 atoms): 49 s on 16 vCPUs (AMD EPYC).", "r²SCAN relaxation of the cell, 2 runs (20 atoms): 675 to 1,786 s each on 16 vCPUs (Intel Xeon).", "r²SCAN bands in the DFT code (20 atoms): 87 s on 16 vCPUs (AMD EPYC)."]}